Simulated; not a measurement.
{"formula": "Am6VO12", "space_group": "R-3", "property": "relaxed structure and formation energy", "method": {"name": "r²SCAN", "program": "dft", "known_error": "On compounds of Pa to Cm in our tests, with or without rVV10, it missed over 50 measured formation enthalpies by 0.07 to 0.08 eV per atom and 147 volumes by 2.2% on average."}, "notes": ["DFT took every step of the relaxation. No distortion of lower symmetry was looked for, except any that an order of spins or orbitals brings, so the crystal may be unstable against one.", "The values with spin–orbit coupling rest on a further run, with no atom moved and the spins started along c. All the others leave it out. With Pa to Cm we haven't tested the coupling's effect on the formation energy against measurement, and it can differ much between functionals and between programs.", "The hull is built from a list of measured and predicted phases of these elements, in the same method. Most of those were relaxed by a learned potential and then loosely by DFT, which in a few left the potential's cell as it was.", "In our tests the cohesive energies of 22 transition metals missed by 0.4 eV per atom on average, and a compound carries its elements' errors in proportion.", "In our tests the cohesive energies of Th to Cm missed by up to 1 eV per atom.", "The density takes Am's mass number as 243.", "The states at the Fermi level are averaged over about 0.1 eV.", "A label such as O1 counts that element's sites, in the structure's order.", "The formation energy is relative to distorted double hcp Am (antiferromagnetic in r²SCAN, unlike the real metal), bcc V and O₂ molecules.", "Our list of phases has no other structure of this formula, so none was compared.", "Nearly all the compounds of Am from which the hull is built are copies of like elements' compounds, so a missing competing phase is likelier than usual.", "A partly filled 5f shell has several states in r²SCAN, and a calculation can end in one that is up to 0.1 eV per atom above the lowest, with another gap and another ranking of the magnetic orders. In our tests against measurement, r²SCAN bound trivalent americium too weakly, by about 0.8 eV for each Am atom, and tetravalent by 0.4. So it can make americium divalent where it really isn't.", "The moments on americium are the spins alone, without the orbital moment. In trivalent americium, the usual kind, the orbital moment cancels the spin, so americium may really have no moment.", "Americium has no stable isotope, so this crystal is radioactive.", "r²SCAN puts the filled 5f levels of americium too high and the empty ones too low, which can close a gap, and then makes its magnetic order unreliable.", "Without a U, r²SCAN can turn an insulating oxide or halide with moments into a metal.", "r²SCAN can give a metal moments that are too large, or that the real one lacks, and can choose the wrong order."], "caution": "Some of these results are doubtful; see the notes after them.", "structure": {"cell": {"a": 9.872, "c": 9.509}, "sites": [["Am", "18f", 0.052, 0.2597, 0.6579], ["V", "3a", 0, 0, 0], ["O", "18f", 0.035, 0.2264, 0.4024], ["O", "18f", 0.0423, 0.1862, 0.894]], "relaxed_in": "r²SCAN", "before_relaxation": {"source": "a guess, made by putting other elements into a known structure and scaling its cell", "space_group": "R-3", "cell": {"a": 10.257, "c": 9.791}, "sites": [["Am", "18f", 0.0473, 0.256, 0.6524], ["V", "3a", 0, 0, 0], ["O", "18f", 0.0352, 0.2246, 0.4012], ["O", "18f", 0.0424, 0.1906, 0.8902]]}}, "values": {"formation_energy_eV_per_atom": -3.128, "energy_above_hull_meV_per_atom": 22, "cohesive_energy_eV_per_atom": 5.89, "band_gap_eV": 0.0, "states_at_fermi_level_per_eV_per_atom": 0.49, "unenhanced_sommerfeld_coefficient_mJ_per_K2_per_mol_of_atoms": 1.15, "density_g_per_cm3": 10.56, "volume_Å3_per_atom": 14.08, "magnetic_order": "ferromagnetic", "kind_of_order_is_decided_in_this_method": true, "net_moment_μB_per_formula_unit": 35.0, "formation_energy_with_spin_orbit_eV_per_atom": -3.197, "band_gap_with_spin_orbit_eV": 0.0, "states_at_fermi_level_with_spin_orbit_per_eV_per_atom": 0.61, "dimensions_of_bonding": 3, "is_polar": false, "nearest_neighbours_Å": {"V–O": 1.95, "Am–O": 2.22}, "neighbours": {"Am": "7 O at 2.22 to 2.52 Å", "V": "6 O at 1.95 Å [VO₆ octahedron, angles 84 to 96°]", "O1": "4 Am at 2.22 to 2.45 Å", "O2": "1 V at 1.95 Å and 3 Am (1 at 2.35, 1 at 2.46 and 1 at 2.52 Å)"}, "shortest_distances_of_other_pairs_Å": {"Am–V": 3.56, "Am–Am": 3.57}, "lowest_mixture_of_other_formulas": [{"formula": "Am7O12", "space_group": "R-3", "share_of_atoms": 0.714, "formation_energy_eV_per_atom": -3.207, "structure_is_by_analogy": true}, {"formula": "AmVO3", "space_group": "Pnma", "share_of_atoms": 0.15, "formation_energy_eV_per_atom": -3.006, "structure_is_by_analogy": true}, {"formula": "AmVO4", "space_group": "Fddd", "share_of_atoms": 0.135, "formation_energy_eV_per_atom": -3.009, "structure_is_by_analogy": true}], "energy_above_that_mixture_meV_per_atom": 22}, "notes_on_the_results": {"notes": ["Through its 7 O, Am shares edges with 8 Am and 1 V, and corners with 2 Am and 1 V. Through its 6 O, V shares edges with 6 Am, and corners with 6 Am.", "The V ions lie on a symmetry axis and, by a rough count from the net moment, may have their d level partly filled, and no run started from a Jahn–Teller distortion that alternates from ion to ion. So r²SCAN could have missed a gap that needs such a distortion, or an order of the orbitals or charges."]}, "run_times": {"relaxation_and_ground_state": ["r²SCAN single point (19 atoms, 54 k-points, spin-polarised): 80 s on 4 vCPUs (Intel Xeon).", "r²SCAN single point, 16 runs (spin-polarised): from 17 s (19 atoms, 81 k-points, light settings) to 12 min (38 atoms, 192 k-points) on 16 vCPUs (Intel Xeon), summing to 37 min.", "r²SCAN relaxation, 3 runs (spin-polarised): from 15 min (19 atoms, 162 k-points, 11 steps) to 31 min (38 atoms, 96 k-points, 13 steps) on 16 vCPUs (Intel Xeon), summing to 71 min.", "r²SCAN single point with band energies, 3 runs (19 atoms, 324 k-points, spin-polarised): from 74 s (bands at 19 k-points) to 2.8 min (bands at 172 k-points) on 16 vCPUs (Intel Xeon), summing to 5.7 min.", "r²SCAN single point with density of states (19 atoms, 81 k-points, 648-point k-mesh for the density of states, spin-polarised): 55 s on 16 vCPUs (Intel Xeon).", "r²SCAN+SOC single point with density of states (19 atoms, 81 k-points, 648-point k-mesh for the density of states): 9.2 min on 16 vCPUs (Intel Xeon).", "Together these used 33 vCPU-hours."]}}